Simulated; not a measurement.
{"formula": "Rb2UO2Cl4", "space_group": "C2/m", "property": "refractive index and optical absorption", "method": {"name": "r²SCAN with spin–orbit coupling, by independent particles, with the shift that would give HSE06's gap without the coupling, and without excitons, local fields or phonons", "program": "dft", "known_error": "In our tests it missed 15 measured gaps of compounds of Tl, Pb or Bi by 0.4 eV on average, mostly too low, and eight refractive indices were 4% too high."}, "notes": ["Each transition is smeared by 0.1 eV, which limits how well an onset is placed.", "The onsets share the error of HSE06's gap.", "The remaining notes are on the crystal's structure and ground state.", "Where empty 5f levels set the gap, that in r²SCAN+rVV10 can be far narrower than a hybrid functional's, and we haven't tested it against measurement.", "With spin–orbit coupling a gap in r²SCAN+rVV10 is usually too narrow, so it needn't be nearer the real one than the gap without."], "caution": "Some of these results are doubtful; see the notes after them.", "values": {"refractive_index_at_long_wavelengths": 1.72, "electronic_permittivity": 2.95, "refractive_index_at_589_nm": 1.75, "refractive_index_at_589_nm_by_polarisation": {"at 42° from c": 1.73, "at 31° from a": 1.75, "along b": 1.77}, "birefringence_at_long_wavelengths": 0.029, "birefringence_at_589_nm": 0.047, "abbe_number": 32, "onset_of_direct_absorption_at_1_per_μm_eV": 3.96, "onset_above_band_gap_eV": 0.16, "onset_of_direct_absorption_at_10_per_μm_eV": 4.34, "direct_absorption_at_589_nm_per_μm": 0, "efficiency_of_an_ideal_solar_cell_0.5_μm_thick_by_direct_absorption_percent": 0.1}, "structure": {"cell": {"a": 11.343, "b": 7.479, "c": 5.557, "beta": 100.81}, "sites": [["Rb", "4i", 0.3344, 0, 0.681], ["U", "2a", 0, 0, 0], ["O", "4i", 0.1239, 0, 0.2501], ["Cl", "8j", 0.1058, 0.2597, 0.7892]], "relaxed_in": "r²SCAN+rVV10", "starting_structure": "a calculated one, made by putting other elements into a structure from the Materials Project or the Crystallography Open Database and relaxing it with the learned potential PET-OMat"}, "ground_state": {"method": "r²SCAN+rVV10", "program": "dft", "energy_above_hull_meV_per_atom": 0, "magnetic_order": "none"}, "notes_on_the_results": {"notes": ["Every transition is moved up by 1.58 eV, which without the coupling would make the least direct gap 4.07 eV, as in HSE06. The coupling narrows r²SCAN's least direct gap by 0.27 eV, to 2.23 eV, which the shift makes 3.81 eV. It narrows r²SCAN's band gap by 0.25 eV, and the same change turns the 4.05 eV in HSE06 into 3.80 eV.", "Some polarisation reaches 1 per μm at 3.93 eV, and at 4.54 eV all of them do, a spread of 0.61 eV. The first polarisation lies at 34° from a and the last at 49° from c, 85° apart.", "Up to 11 eV, the mean ε₂, smoothed by 0.1 eV, has peaks of 1.1 at 5.2 eV, 0.83 at 7.0 eV, 1.9 at 8.4 eV and 2.4 at 9.5 eV.", "Without the coupling, by the same functional and shift, absorption would reach 1 per μm at 4.16 eV, which is 0.11 eV above its band gap of 4.05 eV; the spread between polarisations would be 0.29 eV; the index at 589 nm would be 1.75; the Abbe number would be 31.9; a film's efficiency would be 0.0%.", "With an empty 5f shell, the real absorption can begin far under HSE06's gap. UO₃'s begins about 1 eV under it (Wei et al., Chem. Sci. 16, 6744, 2025), and uranyl salts absorb from 2.5 eV (Skrodzki et al., Sci. Rep. 8, 11629, 2018), though our HSE06 gives UO₂F₂ a gap of 5.0 eV. r²SCAN misplaces the f levels of uranium, so the transitions from or to them are unreliable.", "A uranyl group also absorbs light from about 2.5 eV (Skrodzki et al., 2018, Sci. Rep. 8, 11629), by an excitation within the group, which a band gap leaves out."]}, "run_times": {"this_property": ["r²SCAN single point, 2 runs (9 atoms): 12 s (48 k-points) and 18 s (192 k-points) on 4 vCPUs (Intel Xeon).", "r²SCAN single point with band energies, 2 runs (9 atoms, 48 k-points): 14 s (bands at 28 k-points) and 19 s (bands at 85 k-points) on 4 vCPUs (Intel Xeon).", "HSE06 single point with band energies (9 atoms, 50 k-points, bands at 6 k-points): 49 s on 16 vCPUs (AMD EPYC).", "r²SCAN+SOC single point with band energies (9 atoms, 48 k-points, with a search for the band edges over many further k-points): 17 s on 16 vCPUs (Intel Xeon).", "r²SCAN+SOC single point with independent-particle optics (9 atoms, 64 k-points, 1,728-point k-mesh for the optics, 110 empty bands): 32 min on 16 vCPUs (Intel Xeon).", "r²SCAN single point with independent-particle optics (9 atoms, 64 k-points, 1,728-point k-mesh for the optics, 91 bands): 50 s on 16 vCPUs (Intel Xeon).", "r²SCAN single point with independent-particle optics (9 atoms, 72 k-points, 91 bands, k·p interpolation between the k-points): 72 s on 4 vCPUs (Intel Xeon).", "Together these used 9.3 vCPU-hours."]}}